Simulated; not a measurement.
{"formula": "SrCr2As2", "space_group": "I4/mmm", "property": "phonon spectrum", "method": {"name": "harmonic phonons by finite displacements in r²SCAN", "program": "The DFT code for the forces and phonopy 4.13 for the interpolation, with our own scripts for the force constants and sums", "known_error": "In our tests on crystals that r²SCAN makes magnetic metals, the highest optical frequency at Γ, without any longitudinal shift, was typically 4% from the measured one and at worst 19% (12 crystals), but it gave a stable ferromagnet (hcp Co) a large imaginary mode in two programs."}, "notes": ["The force constants are from frozen waves at 10 distinct wavevectors, on a superlattice that is at least 11 Å across.", "The electrons are smeared by 0.15 eV, which weakens any anomaly that comes from the Fermi surface.", "The sums over the modes are given whether or not the crystal survives to each temperature, and leave out anharmonicity, thermal expansion, the electrons' part and the spins' part.", "The k-points can move a metal's low modes far: in our tests a denser mesh raised one by half in one metal, and made a large imaginary one real in another.", "An instability that the Fermi surface causes between the calculated wavevectors could be missed, as could a weak one to a uniform strain.", "The Debye temperature is that of a Debye spectrum with the same mean frequency, and can lie far from the usual one, which rests on the sound waves.", "The dispersion's lines are in the reciprocal axes of the conventional cell, and run from Γ up to the wave that doubles the primitive cell. A point with * is interpolated, which is least sure for the lowest branches, and can make a real mode imaginary.", "Wavevectors q are in the reciprocal axes of the conventional cell.", "The remaining notes are on the crystal's structure and ground state.", "r²SCAN can give a metal moments that are too large, or that the real one lacks, and can choose the wrong order.", "r²SCAN's large moments on Cr made several metals' volumes over 5% too large in our tests."], "structure": {"cell": {"a": 4.099, "c": 12.428}, "sites": [["Sr", "2a", 0, 0, 0], ["Cr", "4d", 0, 0.5, 0.25], ["As", "4e", 0, 0, 0.3677]], "relaxed_in": "r²SCAN", "starting_structure": "a calculated one from the Materials Project"}, "values": {"has_imaginary_modes": false, "highest_frequency_cm-1": 263, "optical_frequencies_at_gamma_cm-1": [98, 98, 113, 113, 115, 176, 212, 246, 247, 247, 256, 256], "frequencies_at_zone_boundary_cm-1": {"q = (0, 0, 1)": [50, 50, 73, 73, 84, 96, 120, 120, 143, 210, 249, 249, 255, 255, 258], "q = (1/2, 1/2, 0)": [72, 96, 97, 101, 103, 110, 112, 165, 170, 182, 186, 238, 242, 253, 258], "q = (1/2, 0, 1/2)": [79, 79, 81, 89, 90, 90, 129, 141, 147, 214, 215, 250, 251, 252, 254]}, "dispersion_cm-1": {"(ζ, 0, 0)": {"ζ = 0": [0, 0, 0, 98, 98, 113, 113, 115, 176, 212, 246, 247, 247, 256, 256], "ζ = 1/4*": [44, 48, 84, 95, 102, 104, 105, 122, 172, 201, 239, 247, 250, 253, 254], "ζ = 1/2": [77, 81, 83, 86, 91, 92, 130, 138, 148, 213, 216, 250, 250, 252, 255], "ζ = 3/4*": [58, 66, 67, 77, 101, 110, 116, 128, 147, 198, 239, 249, 250, 252, 260], "ζ = 1": [50, 50, 73, 73, 84, 96, 120, 120, 143, 210, 249, 249, 255, 255, 258]}, "(ζ, ζ, 0)": {"ζ = 0": [0, 0, 0, 98, 98, 113, 113, 115, 176, 212, 246, 247, 247, 256, 256], "ζ = 1/8*": [36, 36, 60, 97, 100, 108, 112, 117, 173, 204, 243, 246, 249, 249, 258], "ζ = 1/4": [62, 72, 94, 98, 105, 106, 107, 130, 167, 188, 231, 241, 245, 253, 258], "ζ = 3/8*": [74, 89, 95, 96, 103, 111, 117, 151, 164, 180, 207, 239, 243, 255, 257], "ζ = 1/2": [72, 96, 97, 101, 103, 110, 112, 165, 170, 182, 186, 238, 242, 253, 258]}, "(0, 0, ζ)": {"ζ = 0": [0, 0, 0, 98, 98, 113, 113, 115, 176, 212, 246, 247, 247, 256, 256], "ζ = 1/4*": [16, 16, 25, 94, 94, 114, 115, 115, 170, 212, 247, 247, 248, 256, 256], "ζ = 1/2": [31, 31, 49, 87, 87, 110, 117, 117, 158, 212, 248, 248, 253, 255, 255], "ζ = 3/4*": [44, 44, 71, 78, 78, 104, 119, 119, 147, 211, 249, 249, 255, 255, 257], "ζ = 1": [50, 50, 73, 73, 84, 96, 120, 120, 143, 210, 249, 249, 255, 255, 258]}}, "density_of_states": {"bin_width_cm-1": 20, "percent_of_modes": [0, 1, 3, 9, 18, 13, 7, 6, 3, 5, 4, 3, 26, 1]}, "mean_frequency_cm-1": 156, "mean_frequency_by_element_cm-1": {"Sr": 98, "Cr": 188, "As": 154}, "debye_temperature_of_the_mean_frequency_K": 300, "widest_gap_cm-1": 0, "zero_point_energy_meV_per_atom": 29.1, "vibrational_free_energy_meV_per_atom": {"50 K": 28, "100 K": 24, "200 K": 3, "298 K": -29, "600 K": -169, "1000 K": -415}, "vibrational_entropy_J_per_K_mol_atoms": {"50 K": 4.2, "100 K": 12.8, "200 K": 26.4, "298 K": 35.6, "600 K": 52.5, "1000 K": 65.1}, "isochoric_heat_capacity_J_per_K_mol_atoms": {"50 K": 8.3, "100 K": 16.5, "200 K": 22.1, "298 K": 23.6, "600 K": 24.6, "1000 K": 24.8}, "isochoric_specific_heat_at_298_K_J_per_g_K": 0.345, "mean_on_site_force_constant_N_per_m": {"Sr": 52, "Cr": 123, "As": 126}, "rms_displacement_along_one_axis_at_298_K_Å": {"Sr": 0.105, "Cr": 0.097, "As": 0.096}, "rms_displacement_along_one_axis_at_0_K_Å": {"Sr": 0.046, "Cr": 0.047, "As": 0.043}, "rms_displacement_by_axis_at_298_K_Å": {"Sr": {"c": 0.109, "perpendicular to c": 0.103}, "Cr": {"c": 0.098, "perpendicular to c": 0.096}, "As": {"c": 0.102, "perpendicular to c": 0.093}}}, "measured": ["Measured: Debye temperature 256 K (calorimetric, T^3 term of the heat capacity).", "Measured: heat capacity 121 J/(mol K) (300 K, relaxation calorimetry)."], "ground_state": {"method": "r²SCAN", "program": "dft", "energy_above_hull_meV_per_atom": 0, "magnetic_order": "antiferromagnetic"}, "notes_on_the_results": {"notes": ["The zone's boundary is listed only where a wave doubles the cell. The softest mode there has 54% of its kinetic energy on As and 46% on Cr, and moves the atoms mostly perpendicular to c. Cr moves furthest.", "The spectrum has no gap wider than 6 cm⁻¹.", "The forces are those of its calculated antiferromagnetic order at 0 K."]}, "run_times": {"this_property": ["r²SCAN single point, 36 runs (spin-polarised): from 12 s (10 atoms, 512 k-points) to 3.5 min (40 atoms, 128 k-points) on 16 vCPUs (AMD EPYC), summing to 74 min.", "phonopy, phonon spectrum and thermal properties from given force constants (5 atoms): 2 s on 4 vCPUs (AMD EPYC).", "phonopy, phonon density of states from given force constants (5 atoms): 1 s on 4 vCPUs (AMD EPYC).", "phonopy, phonon dispersion from given force constants (5 atoms): 1 s on 4 vCPUs (AMD EPYC).", "Together these used 20 vCPU-hours."]}}